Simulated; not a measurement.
{"formula": "Na3Bi2CrSe6", "space_group": "C2/m", "property": "relaxed structure and formation energy", "method": {"name": "r²SCAN+rVV10", "program": "dft"}, "notes": ["A learned potential took the relaxation's first steps, and DFT finished it. No distortion of lower symmetry was looked for, except any that an order of spins or orbitals brings, so the crystal may be unstable against one.", "The values with spin–orbit coupling rest on a further run, with no atom moved and the spins started along c. All the others leave it out. In our tests on four compounds of Pb, formation energies lay 0.12 eV per atom below measured enthalpies on average without the coupling, and 0.03 below with it.", "The hull is built from a list of measured and predicted phases of these elements, in the same method. Most of those were relaxed by a learned potential and then loosely by DFT, which in a few left the potential's cell as it was.", "In our tests the cohesive energies of 22 transition metals missed by 0.4 eV per atom on average, and a compound carries its elements' errors in proportion.", "Without spin–orbit coupling, which lowers free atoms of Tl, Pb, Bi and Po, the cohesive energy is too high.", "A label such as Na1 counts that element's sites, in the structure's order.", "Our list of phases has no other structure of this formula, so none was compared.", "Without a U, the gap in r²SCAN+rVV10 of a compound with moments on an open d shell can be several times too narrow.", "r²SCAN+rVV10 can choose the wrong magnetic order, or give one to a crystal that really has none."], "values": {"formation_energy_eV_per_atom": -0.903, "energy_above_hull_meV_per_atom": 37, "cohesive_energy_eV_per_atom": 3.27, "band_gap_eV": 1.04, "gap_is_direct": false, "least_direct_gap_eV": 1.11, "density_g_per_cm3": 5.72, "volume_Å3_per_atom": 24.49, "magnetic_order": "ferromagnetic", "kind_of_order_is_decided_in_this_method": true, "net_moment_μB_per_formula_unit": 3.0, "formation_energy_with_spin_orbit_eV_per_atom": -0.852, "band_gap_with_spin_orbit_eV": 0.95, "dimensions_of_bonding": 3, "is_polar": false, "nearest_neighbours_Å": {"Cr–Se": 2.61, "Bi–Se": 2.91, "Na–Se": 2.91}, "neighbours": {"Na1": "6 Se (4 at 2.91 and 2 at 3.21 Å) [NaSe₆ octahedron, uneven bonds, angles 78 to 102°]", "Na2": "6 Se (2 at 2.93, 2 at 3.00 and 2 at 3.10 Å) [NaSe₆ octahedron, angles 75 to 99°]", "Bi": "6 Se (2 at 2.91, 2 at 2.92 and 2 at 2.94 Å) [BiSe₆ octahedron, angles 80 to 95°]", "Cr": "6 Se (2 at 2.61 and 4 at 2.62 Å) [CrSe₆ octahedron]", "Se1": "1 Cr at 2.61 Å, 2 Bi at 2.91 Å and 3 Na (2 at 3.00 and 1 at 3.21 Å)", "Se2": "1 Cr at 2.62 Å, 3 Na (1 at 2.91, 1 at 2.93 and 1 at 3.10 Å) and 2 Bi at 2.92 and 2.94 Å"}, "shortest_distances_of_other_pairs_Å": {"Na–Na": 3.94}, "lowest_mixture_of_other_formulas": [{"formula": "NaBiSe2", "space_group": "R-3m", "share_of_atoms": 0.667, "formation_energy_eV_per_atom": -0.859, "structure_is_from": "the Materials Project"}, {"formula": "NaCrSe2", "space_group": "R-3m", "share_of_atoms": 0.333, "formation_energy_eV_per_atom": -1.103, "structure_is_from": "the Materials Project"}], "energy_above_that_mixture_meV_per_atom": 37}, "structure": {"cell": {"a": 7.022, "b": 12.175, "c": 7.274, "beta": 109.05}, "sites": [["Na", "2a", 0, 0, 0], ["Na", "4g", 0, 0.3234, 0], ["Bi", "4h", 0, 0.165, 0.5], ["Cr", "2d", 0, 0.5, 0.5], ["Se", "4i", 0.2786, 0, 0.7268], ["Se", "8j", 0.2257, 0.3503, 0.7272]], "relaxed_in": "r²SCAN+rVV10", "before_relaxation": {"source": "a calculated one from the Alexandria database", "space_group": "C2/m", "cell": {"a": 7.103, "b": 12.316, "c": 7.415, "beta": 108.9}, "sites": [["Na", "2a", 0, 0, 0], ["Na", "4g", 0, 0.325, 0], ["Bi", "4h", 0, 0.1651, 0.5], ["Cr", "2d", 0, 0.5, 0.5], ["Se", "4i", 0.2791, 0, 0.7216], ["Se", "8j", 0.2231, 0.3514, 0.7226]]}}, "notes_on_the_results": {"notes": ["Through its 6 Se, each Na shares edges with 6 Na, 4 Bi and 2 Cr, and corners with 4 Bi and 2 Cr. Through its 6 Se, Bi shares edges with 6 Na, 3 Bi and 3 Cr, and corners with 6 Na. Through its 6 Se, Cr shares edges with 6 Na and 6 Bi, and corners with 6 Na.", "The formation energy is relative to bcc Na, rhombohedral Bi, antiferromagnetic bcc Cr and trigonal Se.", "The band gap is indirect, from the zone-boundary point k = (0, 1, 0) to a point near k = (0, 0.65, 0.5). Both edges of the gap belong to the majority spin. The least direct gap within one spin lies at the zone-boundary point k = (0.5, 0.5, 0). Here k is in the reciprocal axes of the conventional cell."], "on_the_method": {"known_error": "On compounds with a large volume per atom in our tests, it missed measured formation enthalpies by 0.06 eV per atom and volumes by 1.7% on average. Its competing phases and elements may have used any of our builds. Put on one zero, their energies agreed within 0.13 meV per atom in nine of ten, but about one magnetic run in fifty ended in another state."}}, "run_times": {"relaxation_and_ground_state": ["The learned potential PET-OMat, first guess at the structure, which DFT may not use (12 atoms): 8 s on 4 vCPUs (Intel Xeon).", "r²SCAN+rVV10 single point, 5 runs (12 atoms): from 15 s (36 k-points, light settings) to 24 s (36 k-points, spin-polarised, light settings) on 4 vCPUs (Intel Xeon), summing to 94 s.", "r²SCAN+rVV10 single point, 10 runs (spin-polarised): from 6 s (24 atoms, 18 k-points, light settings) to 1.9 min (48 atoms, 40 k-points) on 16 vCPUs, summing to 4.2 min.", "r²SCAN+rVV10 relaxation (12 atoms, 36 k-points, spin-polarised, 5 steps): 47 s on 16 vCPUs (Intel Xeon).", "r²SCAN+rVV10 single point with band energies, 4 runs (12 atoms, spin-polarised): from 6 s (3×3×3 k-mesh, bands at 14 k-points) to 44 s (160 k-points, bands at 70 k-points) on 16 vCPUs (Intel Xeon), summing to 2.0 min.", "r²SCAN+rVV10+SOC single point with band energies (12 atoms, 3×3×3 k-mesh, bands at 14 k-points): 34 s on 16 vCPUs (Intel Xeon).", "Together these used 2.1 vCPU-hours."]}}